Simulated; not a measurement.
{"reaction": "Si(NCO)4 + H2O → Si(NCO)3(OH) + HNCO", "what": "Exchange of NCO in tetrakis(isocyanato)silane with H2O, in the gas", "ligands": {"NCO": "isocyanato", "OH": "hydroxo"}, "about": "Each species is calculated as one uncharged molecule in vacuum, in its lowest form found, whatever its form in a real solid, liquid or vapour. Molecules are chosen to fill series, and some have never been made.", "series": ["Exchange of X in SiX4 with H2O, in the gas", "Exchange of NCO in Si(NCO)4 with a co-reactant, in the gas"], "method": {"program": "The DFT code, in Gaussian basis sets, with all electrons and scalar relativity (X2C).", "structures": "Shapes, conformers and spins were searched with the learned potential OrbMol-v2. The lowest few of each spin were then relaxed in PBE0-D3(BJ), which also gave the harmonic vibrations. That used x2c-TZVPPall on C and H, and the energies' basis on other atoms.", "energies": "Single points on those structures, each with a search for lower electronic states, in x2c-TZVPPall (quadruple zeta from K on) with added diffuse functions, and with no counterpoise correction. Open shells are unrestricted, and so is a singlet where that lowers it. Each species has the spin that is lowest in ωB97M-V, which is the main method. ωB97M(2) is a double hybrid.", "CCSD(T)": "On restricted Hartree–Fock orbitals, in x2c-TZVPPall, plus MP2's change on going to x2c-QZVPPall with added diffuse functions. Hf to Hg instead have cc-pwCVTZ-PP and cc-pwCVQZ-PP, with core potentials. The valence is correlated, with any shells just under it, and the rest is frozen. It isn't extrapolated to a complete basis.", "thermal_terms": "An ideal gas at 1 bar, of rigid rotors with PBE0-D3(BJ)'s unscaled harmonic vibrations. The entropy of modes under about 100 cm⁻¹ is damped by Grimme's formula. Only one conformer counts, so entropies and free energies of floppy molecules are rough. All the methods share these terms, and the spin–orbit shift.", "charges_and_bond_orders": "Intrinsic charges and spin populations come from the DFT code's own form of intrinsic atomic orbitals, and bond orders are Wiberg–Mayer indices in similar orbitals.", "spin_orbit_coupling": "Only degenerate radicals' first-order lowering is counted, from their PBE0 orbitals, or for a free atom from the DFT code's built-in PBE atom."}, "check_against_measurements": "This reaction counts as unchecked, as the check had too few cases like it. On 30 measured exchange enthalpies (nearly all the mean, per ligand, of replacing all of a centre's halides, methyls or hydrides with HF or water), ωB97M-V is off by a mean of 5 kJ/mol (11%), and passes the marks that were set beforehand.", "check_of_the_search": "Of 139 random reactions that were searched again, with 2.5 times the effort and other random starts, 0 of 263 species and 2 of 32 saddles came out over 4 kJ/mol lower. The largest fall in a barrier was 41 kJ/mol (13%). The reaction enthalpies moved by a mean of 0.1 kJ/mol (0.04%). That leaves out 1 whose repeat hadn't ended.", "products_less_reactants": {"enthalpy_at_298_K_kJ_per_mol": {"ωB97M-V": -16.5, "PBE0-D3(BJ)": -11.9, "r²SCAN-D4": -17.6, "ωB97M(2)": -13.7, "CCSD(T)": -14.7}, "agreement": "The 5 values agree on its sign. They span 6 kJ/mol, or 35% of ωB97M-V's.", "its_parts_kJ_per_mol": {"ωB97M-V electronic energy": -13.2, "spin–orbit shift": 0.0, "PBE0-D3(BJ) zero-point energy": -0.5, "heating to 298 K": -2.8}, "PBE0-D3(BJ)_entropy_at_298_K_J_per_mol_K": 33, "ωB97M-V_Gibbs_energy_at_1_bar_kJ_per_mol": {"298 K": -26, "500 K": -35, "700 K": -44}, "D3(BJ)_dispersion's_part_of_PBE0's_value_kJ_per_mol": 3.7}, "barrier": {"path": "One step, in the reactant's spin, in which one molecule of the co-reactant binds to the centre, and passes a hydrogen to the leaving ligand's donor atom. No other mechanism was searched, and one may be faster. Any complex of the two reactants isn't calculated here. Where a Lewis acid meets a base such as NH3 or H2O, the barrier from their complex can be higher by 100 kJ/mol or more.", "search": "It's the lowest found in 40 tries with the learned potential OrbMol-v2, refined in PBE0-D3(BJ). Only the potential's own saddle, which lies close by, was followed downhill to both sides.", "check_against_measurements": "This kind of step is unchecked, as the check had no such case. A check on 9 measured activation energies (of β-hydride elimination from alkyls of B, Al and Ga, and of the decay of SiH4, Si2H6 and GeH4) missed its marks, as only 5 gave a saddle in PBE0. With ωB97M-V added for such saddles, 9 of the same cases give one, and ωB97M-V is off by a mean of 10 kJ/mol (6.3%), and most on Si2H6, whose saddle lies under its products. Its changes between like molecules are 83% off, and too few are clear for a verdict.", "from_the_separate_reactants_to_the_saddle_without_tunnelling": {"enthalpy_at_298_K_kJ_per_mol": {"ωB97M-V": 103.3, "PBE0-D3(BJ)": 99.0, "r²SCAN-D4": 94.2, "ωB97M(2)": 106.8, "CCSD(T)": 108.1}, "agreement": "The 5 values agree on its sign. They span 14 kJ/mol, or 14% of ωB97M-V's.", "its_parts_kJ_per_mol": {"ωB97M-V electronic energy": 110.7, "spin–orbit shift": 0.0, "PBE0-D3(BJ) zero-point energy": -1.0, "heating to 298 K": -6.4}, "PBE0-D3(BJ)_entropy_at_298_K_J_per_mol_K": -157, "ωB97M-V_Gibbs_energy_at_1_bar_kJ_per_mol": {"298 K": 150, "500 K": 182, "700 K": 213}, "D3(BJ)_dispersion's_part_of_PBE0's_value_kJ_per_mol": -10.5}, "saddle_in_PBE0-D3(BJ)": {"imaginary_wavenumber_cm⁻¹": 996, "breaking": [{"bond": "O–H", "length_Å": 1.127, "order": 0.46}, {"bond": "Si–N", "length_Å": 2.045, "order": 0.37}], "forming": [{"bond": "N–H", "length_Å": 1.352, "order": 0.32}, {"bond": "Si–O", "length_Å": 1.766, "order": 0.55}], "moving_hydrogen's_intrinsic_charge_e": 0.41, "centre's_intrinsic_charge_e": 1.66, "atoms_Å": "Si 0.000 0.000 0.000; O -2.146 -0.818 3.156; C -1.367 -0.749 2.300; N -0.520 -0.729 1.449; O 2.906 -2.672 0.192; C 2.227 -1.736 0.059; N 1.582 -0.739 -0.098; O -3.602 1.836 -0.704; C -2.540 1.639 -0.279; N -1.449 1.430 0.195; O -0.478 -1.553 -3.568; C -0.554 -1.057 -2.523; N -0.699 -0.532 -1.454; O 0.756 1.596 0.016; H -0.251 2.055 0.233; H 1.611 1.740 0.432"}}, "rates": {"method": "Transition-state theory for this one path, with no tunnelling or recrossing, for a free precursor molecule in 100 Pa of the co-reactant. It's capped where the step or its reverse would outrun the collisions of hard spheres 5 Å across. Where the two bind by over about 90 kJ/mol, most of the precursor can be held as their complex, and reacts more slowly than this. It's the forward rate alone, in the high-pressure limit, so a small molecule at a reactor's pressure can be far slower, and a surface far faster. The rates aren't checked against measurements, and an error of 10 kJ/mol changes one 8-fold at 300 °C. The methods share their entropies, whose error can be tenfold too, and isn't in the spread.", "200 °C": {"log10_of_the_rate_per_s": {"ωB97M-V": -9.6, "PBE0-D3(BJ)": -9.1, "r²SCAN-D4": -8.6, "ωB97M(2)": -10.0, "CCSD(T)": -10.1}, "spread_across_methods_in_powers_of_ten": 1.5, "in_ωB97M-V": {"set_by": "the saddle", "ΔH_kJ_per_mol": 103, "log10_of_the_prefactor_of_exp(−ΔH/RT)_per_s": 1.8}}, "300 °C": {"log10_of_the_rate_per_s": {"ωB97M-V": -7.5, "PBE0-D3(BJ)": -7.1, "r²SCAN-D4": -6.7, "ωB97M(2)": -7.9, "CCSD(T)": -8.0}, "spread_across_methods_in_powers_of_ten": 1.3, "in_ωB97M-V": {"set_by": "the saddle", "ΔH_kJ_per_mol": 104, "log10_of_the_prefactor_of_exp(−ΔH/RT)_per_s": 1.9}}, "400 °C": {"log10_of_the_rate_per_s": {"ωB97M-V": -6.1, "PBE0-D3(BJ)": -5.7, "r²SCAN-D4": -5.3, "ωB97M(2)": -6.3, "CCSD(T)": -6.4}, "spread_across_methods_in_powers_of_ten": 1.1, "in_ωB97M-V": {"set_by": "the saddle", "ΔH_kJ_per_mol": 104, "log10_of_the_prefactor_of_exp(−ΔH/RT)_per_s": 2.0}}}, "species": [{"species": "Si(NCO)4", "name": "tetrakis(isocyanato)silane", "formula": "C4N4O4Si", "spin": "singlet", "starts_relaxed": {"by the learned potential": 32, "by DFT, until clearly higher": 2}, "in_PBE0-D3(BJ)": {"bonds_to_the_centre": [{"ligand": "NCO", "count": 4, "distances_Å": {"Si–N": 1.683}, "bond_order": 0.78, "relaxed_force_constant_N_per_m": 415, "ligand's_intrinsic_charge_e": -0.42}], "angles_degrees": {"N–Si–N": [107, 111]}, "centre's_charge_e": {"intrinsic": 1.68, "Bader": 3.26}, "dipole_moment_D": 0.01, "highest_filled_level_eV": -9.16, "orbital_gap_eV": 8.43, "zero_point_energy_kJ_per_mol": 151.1, "entropy_at_298_K_J_per_mol_K": 488, "strongest_harmonic_infrared_bands_[cm⁻¹,km/mol]": [[722, 637], [732, 366], [1533, 352], [2394, 838], [2404, 6254]], "atoms_Å": "Si 0.000 0.000 0.000; O -2.829 -2.726 0.544; C -1.898 -2.044 0.434; N -0.908 -1.377 0.336; O 3.928 -0.013 0.540; C 2.783 -0.165 0.432; N 1.608 -0.370 0.336; O -1.004 2.510 2.900; C -0.758 1.894 1.949; N -0.519 1.297 0.940; O -0.085 0.239 -3.957; C -0.123 0.320 -2.801; N -0.180 0.450 -1.612"}}, {"species": "H2O", "name": "water", "formula": "H2O", "smiles": "O", "spin": "singlet"}, {"species": "Si(NCO)3(OH)", "name": "hydroxytris(isocyanato)silane", "formula": "C3HN3O4Si", "spin": "singlet", "starts_relaxed": {"by the learned potential": 32, "by DFT, until clearly higher": 3}, "in_PBE0-D3(BJ)": {"bonds_to_the_centre": [{"ligand": "NCO", "count": 3, "distances_Å": {"Si–N": 1.689}, "bond_order": 0.76, "relaxed_force_constant_N_per_m": 408, "ligand's_intrinsic_charge_e": -0.44}, {"ligand": "OH", "count": 1, "distances_Å": {"Si–O": 1.617}, "bond_order": 0.81, "relaxed_force_constant_N_per_m": 515, "ligand's_intrinsic_charge_e": -0.43}], "angles_degrees": {"N–Si–N": [107, 110], "N–Si–O": [107, 111]}, "centre's_charge_e": {"intrinsic": 1.73, "Bader": 3.27}, "dipole_moment_D": 2.31, "highest_filled_level_eV": -9.0, "orbital_gap_eV": 8.25, "zero_point_energy_kJ_per_mol": 150.7, "entropy_at_298_K_J_per_mol_K": 472, "strongest_harmonic_infrared_bands_[cm⁻¹,km/mol]": [[712, 586], [832, 387], [1529, 236], [2400, 4652], [2456, 467]], "atoms_Å": "Si 0.000 0.000 0.000; O -2.670 -0.980 -2.778; C -1.874 -0.558 -2.046; N -1.053 -0.082 -1.318; O -0.921 -2.291 3.087; C -0.612 -1.770 2.098; N -0.281 -1.285 1.054; O 3.789 -0.856 -0.833; C 2.692 -0.498 -0.710; N 1.569 -0.097 -0.620; O -0.222 1.367 0.834; H -0.134 2.208 0.388"}}, {"species": "HNCO", "name": "isocyanic acid", "formula": "CHNO", "smiles": "N=C=O", "spin": "singlet"}], "run_times": ["search over shapes, conformers and spins, with the learned potential OrbMol-v2, 4 runs (3 to 13 atoms): 13 to 75 s each on 4 vCPUs (AMD EPYC).", "PBE0-D3(BJ) relaxations and vibrations, in the DFT code, 2 runs (12 to 13 atoms): 137 to 246 s each on 8 vCPUs (AMD EPYC).", "single points in four functionals, with PBE0's charges and bond orders, in the DFT code, 3 runs (12 to 16 atoms): 54 to 138 s each on 8 vCPUs (AMD EPYC).", "PBE0-D3(BJ) relaxations and vibrations, in the DFT code, 2 runs (3 to 4 atoms): 7 to 28 s each on 4 vCPUs (AMD EPYC).", "single points in four functionals, with PBE0's charges and bond orders, in the DFT code, 2 runs (3 to 4 atoms): 13 to 16 s each on 4 vCPUs (AMD EPYC).", "CCSD(T) in a triple-zeta basis, and MP2 in a quadruple-zeta one, in the DFT code, 2 runs (12 to 13 atoms): 250 to 434 s each on 16 vCPUs (AMD EPYC).", "CCSD(T) in a triple-zeta basis, and MP2 in a quadruple-zeta one, in the DFT code, 2 runs (3 to 4 atoms): 3 to 8 s each on 4 vCPUs (AMD EPYC).", "search for the saddle point, with the learned potential OrbMol-v2 (16 atoms): 383 s on 4 vCPUs (AMD EPYC).", "PBE0-D3(BJ) saddle search and vibrations, in the DFT code (16 atoms): 181 s on 8 vCPUs (AMD EPYC).", "CCSD(T) in a triple-zeta basis, and MP2 in a quadruple-zeta one, in the DFT code (16 atoms): 713 s on 32 vCPUs (AMD EPYC)."]}